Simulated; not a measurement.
{"material": "amorphous As₂₉Se₄₄Te₂₇", "family": "selector and phase-change alloys", "design": {"base": "Se", "second": "As", "second_percent": 29, "third": "Te", "third_percent": 27, "fourth": null, "fourth_percent": 0}, "nominal_atomic_percent": {"As": 29.0, "Se": 44.0, "Te": 27.0}, "method": "One cell of this glass, which learned potentials quenched from the melt and DFT then relaxed. One cell's values scatter about the glass's. The melts were cooled under a load, which was chosen to bring six trial glasses near their measured densities. So fast a quench leaves more disorder than a real glass has, and the composition may really crystallise or unmix. VASP then calculated the cells in r²SCAN+rVV10 at one k-point, without spin. A cell counts as relaxed if no force is over 0.15 eV/Å. A learned potential proposes how the ions follow a strain or a field, and directions in which it slides are pinned. That can leave one cell's modulus a fifth too high. The moduli are Voigt's averages, an upper bound. Neighbours are counted within 0.4 Å of the sum of their covalent radii but not across four-membered rings, and their means are over the atoms. The mean bond length averages each kind of bond's median. The formation energy is from the elements' crystals and molecules, whose runs had their own cutoff and k-meshes, with no correction. The electrons' responses are plain r²SCAN's. The spectrum is of independent electrons on a finer mesh, with the empty bands raised by HSE06's shift. Tauc's line is fitted where α is 100,000 to 400,000 per cm. The index is at 1550 nm, from that spectrum alone. The index leaves out the defects' absorption, below the Tauc gap or under 0.25 eV in r²SCAN. A nearly gapless cell's index can be a fifth from the others'.", "check_against_measurements": {"summary": "Against measurements on chalcogenide films and glasses, this method's mean error, and its root-mean-square error in a change, were: density 3% low and 4% (32 cases, and 1 with no value); Young's modulus 14% low and 20% (32 cases); index 7% high and 11% (18 cases); dielectric constant κ 4% high and 24% (8 cases, and 2 with no value); Tauc gap 22% low and 29% (27 cases). Over amorphous materials of all sorts, they were 1% high and 2% for 50 bond lengths, and 1% high and 13% for 53 coordination numbers. Between like materials the Tauc gap did no better than predicting no change. There were too few cases to judge dielectric constant κ. No formation energy or thermal conductivity was compared.", "properties": {"density": {"bar": "met", "least_change_taken_as_resolved": "10%"}, "Young's modulus": {"bar": "missed, with an error in a change of 20%, against a bar of 13% and 44% for predicting no change", "least_change_taken_as_resolved": "22%"}, "refractive index": {"bar": "missed, with an error in a change of 11%, against a bar of 3.5% and 22% for predicting no change", "least_change_taken_as_resolved": "13%"}, "mean bond length": {"bar": "missed, with an error in a change of 2.7% among films, against a bar of 2% and 22% for predicting no change", "least_change_taken_as_resolved": "4%"}, "mean coordination number": {"bar": "missed, with an error in a change of 13% (15% among films), against a bar of 10% and 69% for predicting no change", "least_change_taken_as_resolved": "17%"}}, "failed": {"Tauc gap, between like materials": "an error in a change of 29%, against a bar of 9% and 24% for predicting no change"}}, "atoms_in_the_cell": {"As": 28, "Se": 43, "Te": 26}, "density_g_per_cm3": 4.82, "youngs_modulus_gpa": 14.112, "mean_coordination": 2.33, "mean_bond_length_angstrom": 2.527, "formation_energy_ev_per_atom": 0.026, "refractive_index": 3.335, "tauc_gap_ev": 1.203, "bulk_modulus_gpa": 12.581, "shear_modulus_gpa": 5.374, "hse06_gap_between_levels_at_gamma_ev": 0.379, "failures": ["It gave no response to a field. Its gap in r²SCAN is under 0.25 eV, which is too narrow for a finite field."], "structure_from_the_learned_potential": {"cubic_cell_side_angstrom": 14.388, "positions_angstrom": {"As": [[1.245, 8.849, 8.517], [12.125, 8.604, 11.399], [3.699, 6.829, 9.038], [2.887, 13.471, 6.843], [11.978, 10.053, 2.779], [5.567, 4.392, 11.142], [7.887, 1.884, 11.816], [4.132, 4.507, 6.551], [1.169, 6.283, 4.048], [0.112, 1.362, 10.712], [10.683, 2.162, 3.601], [6.677, 5.212, 4.083], [1.997, 13.584, 12.905], [9.598, 13.121, 13.29], [7.066, 8.221, 1.805], [3.774, 13.977, 1.8], [12.343, 7.201, 5.409], [4.258, 10.289, 3.457], [6.418, 13.075, 4.892], [0.839, 0.374, 3.962], [13.181, 4.003, 2.155], [1.893, 10.362, 11.776], [0.999, 9.475, 2.147], [2.535, 3.492, 12.998], [10.856, 2.028, 10.461], [11.896, 7.897, 0.212], [6.864, 14.377, 9.018], [10.445, 7.207, 8.79]], "Se": [[4.161, 10.445, 5.897], [11.594, 4.722, 0.44], [0.139, 2.563, 4.632], [0.046, 10.237, 10.094], [2.289, 11.48, 2.678], [3.154, 0.298, 4.722], [5.435, 1.44, 7.642], [7.407, 4.59, 1.894], [8.795, 12.669, 5.277], [6.53, 3.373, 13.117], [3.823, 5.502, 12.387], [7.57, 12.095, 14.059], [9.524, 2.857, 8.567], [10.819, 9.454, 7.953], [11.353, 10.346, 0.425], [11.354, 4.568, 3.592], [6.641, 6.377, 0.325], [1.915, 11.392, 6.302], [5.601, 7.34, 3.585], [10.783, 5.968, 6.791], [1.317, 6.67, 9.556], [2.765, 12.443, 10.884], [12.903, 2.43, 9.232], [12.236, 1.471, 1.948], [8.92, 0.984, 13.797], [9.611, 1.083, 7.028], [3.581, 9.218, 9.288], [4.537, 4.08, 4.232], [12.84, 9.165, 6.814], [6.011, 11.885, 2.843], [10.377, 7.374, 12.795], [12.586, 6.851, 9.847], [4.202, 13.546, 13.83], [1.421, 8.67, 4.372], [0.974, 4.64, 14.306], [6.012, 0.451, 11.213], [13.788, 8.062, 13.048], [1.31, 3.516, 10.881], [3.632, 6.842, 6.589], [13.941, 6.564, 2.334], [10.454, 4.15, 11.515], [14.232, 5.871, 6.03], [0.801, 11.586, 13.616]], "Te": [[5.548, 1.557, 1.618], [9.34, 7.254, 2.704], [6.771, 9.077, 5.7], [6.923, 7.189, 8.286], [7.81, 10.844, 7.758], [0.519, 14.356, 7.497], [9.696, 9.641, 4.024], [12.297, 12.486, 3.605], [12.942, 1.235, 12.832], [11.307, 13.275, 9.486], [9.028, 12.463, 10.791], [5.617, 12.025, 8.947], [11.974, 1.569, 5.84], [1.612, 2.493, 7.24], [12.992, 12.896, 11.625], [1.505, 0.92, 1.443], [6.001, 8.55, 12.65], [9.823, 13.604, 3.031], [4.22, 10.137, 14.29], [7.474, 6.253, 10.96], [8.564, 9.723, 13.634], [12.896, 4.337, 12.673], [6.57, 4.456, 7.648], [7.088, 1.054, 3.832], [2.646, 7.982, 0.65], [3.499, 2.139, 9.348]]}}, "structure_relaxed_by_dft": {"cubic_cell_side_angstrom": 14.479, "positions_angstrom": {"As": [[1.152, 8.898, 8.605], [11.901, 8.74, 11.368], [3.433, 6.676, 9.3], [2.945, 13.519, 6.833], [11.985, 10.135, 2.443], [5.476, 4.534, 11.427], [7.778, 1.892, 11.767], [4.293, 4.323, 6.708], [1.199, 6.2, 4.147], [0.301, 1.488, 10.751], [10.645, 2.043, 3.674], [6.844, 5.25, 4.161], [2.134, 13.584, 13.023], [9.676, 13.257, 13.434], [7.083, 8.276, 1.856], [3.888, 13.997, 1.882], [12.362, 7.378, 5.072], [4.539, 10.319, 3.722], [6.763, 13.047, 5.092], [0.786, 0.281, 3.946], [13.065, 3.865, 2.153], [1.707, 10.385, 11.823], [0.979, 9.598, 2.727], [2.53, 3.472, 13.217], [11.154, 2.189, 10.401], [11.871, 8.003, 0.063], [6.926, 14.223, 9.227], [10.458, 8.318, 8.32]], "Se": [[4.337, 10.489, 6.13], [11.678, 4.826, 0.355], [0.046, 2.482, 4.589], [14.425, 10.394, 10.103], [2.545, 11.463, 2.885], [3.085, 0.318, 4.715], [5.548, 1.178, 7.825], [7.42, 4.704, 1.845], [9.177, 12.792, 5.209], [6.475, 3.269, 13.241], [3.762, 5.538, 12.816], [7.647, 12.243, 14.267], [9.74, 2.855, 8.546], [11.466, 10.264, 7.301], [11.297, 10.432, 0.13], [11.21, 4.519, 3.522], [6.348, 6.375, 0.57], [2.057, 11.379, 6.398], [5.791, 7.392, 3.803], [10.529, 6.755, 6.509], [1.04, 6.711, 9.669], [2.852, 12.365, 11.003], [13.228, 2.577, 9.205], [12.154, 1.558, 1.882], [9.165, 1.1, 13.621], [9.727, 0.995, 7.128], [3.482, 9.095, 9.428], [4.719, 4.122, 4.336], [13.324, 9.316, 6.245], [6.207, 11.979, 3.006], [10.312, 7.386, 12.82], [12.212, 7.22, 9.55], [4.265, 13.209, 14.082], [1.867, 8.488, 4.681], [0.823, 4.518, 14.458], [6.044, 0.262, 11.41], [13.689, 8.098, 12.838], [1.496, 3.606, 11.014], [3.594, 6.606, 6.828], [14.283, 6.843, 2.276], [10.619, 4.228, 11.498], [14.047, 5.827, 5.866], [0.72, 11.708, 13.679]], "Te": [[6.006, 1.121, 1.723], [9.419, 7.308, 2.593], [7.07, 9.154, 5.874], [6.857, 7.106, 8.509], [8.107, 11.004, 7.776], [0.6, 14.359, 7.595], [9.749, 9.79, 3.784], [12.469, 12.58, 3.184], [13.171, 1.386, 12.857], [11.365, 13.57, 9.643], [9.212, 12.471, 10.92], [5.87, 11.773, 9.252], [12.142, 1.539, 5.811], [1.726, 2.41, 7.395], [13.084, 13.167, 11.797], [1.584, 0.775, 1.421], [5.673, 9.044, 12.696], [9.971, 13.621, 2.851], [4.24, 9.999, 0.351], [7.292, 6.444, 11.25], [8.358, 9.823, 13.64], [13.037, 4.463, 12.7], [6.75, 4.419, 7.815], [6.51, 1.119, 4.405], [1.92, 7.963, 0.886], [3.627, 2.067, 9.443]]}}, "run_times": ["melt and quench on a learned NEP in LAMMPS, and an anneal on PET-MAD-S 1.6, 6 runs (97 to 103 atoms): 964 to 1,048 s each on 4 vCPUs (AMD EPYC).", "r²SCAN+rVV10 relaxation in VASP, 6 runs (97 to 103 atoms): 1,009 to 3,220 s each on 16 vCPUs (AMD EPYC).", "r²SCAN response to a field in VASP, 2 runs (97 to 103 atoms): 2,682 to 3,964 s each on 16 vCPUs (AMD EPYC).", "r²SCAN+rVV10 force constants in VASP, 2 runs (97 to 103 atoms): 658 to 696 s each on 16 vCPUs (AMD EPYC).", "r²SCAN+rVV10 elastic constants in VASP, 6 runs (97 to 103 atoms): 920 to 1,542 s each on 16 vCPUs (AMD EPYC, Intel Xeon).", "HSE06 levels in VASP, 4 runs (97 to 103 atoms): 161 to 224 s each on 16 vCPUs (AMD EPYC, Intel Xeon).", "r²SCAN optical spectrum in VASP, 4 runs (97 to 103 atoms): 492 to 1,169 s each on 16 vCPUs (AMD EPYC).", "r²SCAN response to a field in VASP, with no result, 2 runs: 104 to 169 s each on 16 vCPUs (AMD EPYC)."]}